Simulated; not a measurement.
{"formula": "LaPd3", "space_group": "Pm-3m", "property": "relaxed structure and ground state", "method": {"name": "revPBE", "program": "dft", "in_general": "The crystal is relaxed with density functional theory in a plane-wave PAW code, using revPBE, a GGA functional, with spin. DFT starts from a learned potential's guess (PET-MAD or PET-OMat) where that lies near the starting structure, and from the starting structure too where the guess goes far. A few collinear magnetic orders are tried wherever a moment survives, and the relaxation keeps the starting symmetry unless such an order lowers it. All this is at 0 K, for perfectly ordered crystals, without zero-point energy, spin–orbit coupling, a Hubbard U or long-range dispersion forces."}, "structure": {"cell": {"a": 4.262}, "sites": [["La", "1a", 0, 0, 0], ["Pd", "3c", 0, 0.5, 0.5]], "relaxed_in": "revPBE", "starting_structure": "a measured one from the Crystallography Open Database", "before_relaxation": {"space_group": "Pm-3m", "cell": {"a": 4.228}, "sites": [["La", "1a", 0, 0, 0], ["Pd", "3c", 0, 0.5, 0.5]]}}, "values": {"volume_Å3_per_atom": 19.36, "density_g_per_cm3": 9.83, "formation_energy_eV_per_atom": -0.793, "band_gap_eV": 0.0, "magnetic_order": "none"}, "measured": ["Measured at an unlisted temperature: a = 4.228 Å (Croft and Levine, Journal of Applied Physics 53, 2122, 1982; COD 1523422). The relaxed volume is 2.4% larger."], "notes_on_the_results": {"notes": ["Relaxed LaPd₃: space group Pm-3m, 4 atoms in the primitive cell, 19.36 Å³ per atom, 9.83 g/cm³", "Neighbours: La has 12 Pd at 3.01 Å [cuboctahedron]. Pd has 4 La at 3.01 Å and 8 Pd at 3.01 Å [cuboctahedron].", "Formation energy: −0.793 eV per atom, from double hcp La (space group P6_3/mmc) and fcc Pd (space group Fm-3m, ferromagnetic in revPBE, unlike the real metal).", "Magnetism: no moments. No lower state came from starting with parallel spins.", "Band gap (revPBE): none, so it is a metal. The density of states at the Fermi level, averaged over about 0.1 eV, is 0.25 per eV per atom."]}, "run_times": {"this_calculation": ["revPBE single point, 4 runs (4 atoms): from 4 s (128 k-points, spin-polarised) to 4 s (500 k-points, spin-polarised, light settings) on 4 vCPUs (AMD EPYC), summing to 16 s.", "revPBE relaxation, 2 runs (4 atoms): 4 s (500 k-points, 5 steps) and 10 s (2,916 k-points, 4 steps) on 4 vCPUs (AMD EPYC).", "revPBE single point with band energies (4 atoms, 9×9×9 k-mesh, bands at 118 k-points): 5 s on 4 vCPUs (AMD EPYC).", "Together these used 2.3 vCPU-minutes."]}}